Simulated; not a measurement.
{"formula": "Hf4ZnC2S", "space_group": "P-6m2", "property": "orbital make-up of the electronic states", "method": {"name": "r²SCAN, with Löwdin's projections of the states", "program": "our DFT code", "known_error": "In our tests on 61 crystals, our DFT code and VASP agreed within 0.05 eV on a centre and 1 point on a share nine times in ten, but another choice of orbitals often changes a share by 10 to 60% of itself, and typically moves a centre by 0.1 eV, or by 0.3 for an early metal's d and 0.7 for a metal's p."}, "notes": ["Our DFT code projects the states on free atoms' orbitals, made orthogonal by Löwdin's method, and our own script averages over energy, so counts and shares are approximate.", "A shell's centre is the mean energy of the middle 80% of its filled states, over all its element's atoms, and its marks are the means around their 10% and 90% points. Its count includes its share of the bonds, so a formally empty shell has one too.", "In our tests against measurement (in arXiv:1505.05245 and arXiv:2007.11150), r²SCAN put the d states of Zn and Cd 1.6 to 3.2 eV too high.", "Energies are from the Fermi level, and states are counted down to −17 eV. A shell may have gaps between its marks, so its centre is a mean and needn't be a level. Weight in a distant band can pull a mark far out, and the centre too.", "Densities of states are of both spins, and are converged to about 5%, except beside narrow peaks and in dips. Those at the Fermi level are averaged over about 0.1 eV, so beside a steep edge they take in its tail.", "The rest of the states lies in shells that aren't named, such as most elements' outer s, or in no orbital, as between the atoms. Most metals' empty p shells aren't projected on, so their neighbours' counts and shares take in part of that weight.", "These states are calculated without spin–orbit coupling, which would split Hf 5d."], "structure": {"cell": {"a": 3.322, "c": 13.066}, "sites": [["Hf", "2g", 0, 0, 0.3608], ["Hf", "2h", "1/3", "2/3", 0.1728], ["Zn", "1a", 0, 0, 0], ["C", "2i", "2/3", "1/3", 0.2672], ["S", "1d", "1/3", "2/3", 0.5]], "relaxed_in": "r²SCAN", "starting_structure": "a calculated one from the Open Quantum Materials Database"}, "values": {"filled_shells": {"Hf 5d": {"electrons_per_atom": 3.0, "centre_eV": -3.2, "lower_mark_eV": null, "upper_mark_eV": -0.4}, "Zn 3d": {"electrons_per_atom": 9.9, "centre_eV": -6.77, "lower_mark_eV": -6.9, "upper_mark_eV": -6.6}, "C 2p": {"electrons_per_atom": 3.4, "centre_eV": -3.64, "lower_mark_eV": -5.3, "upper_mark_eV": -2.5}, "S 3p": {"electrons_per_atom": 4.6, "centre_eV": -5.39, "lower_mark_eV": -7.2, "upper_mark_eV": -3.2}}, "states_at_the_fermi_level_per_eV_per_atom": 0.39, "mean_states_per_eV_per_atom_in_ranges_from_the_fermi_level": {"−1.5 to 0 eV": 0.45, "−0.3 to 0 eV": 0.59, "0 to 0.3 eV": 0.3, "0 to 1.5 eV": 0.29}, "shares_at_the_fermi_level_percent": {"Hf 5d": 76, "C 2p": 6, "S 3p": 1, "Zn 3d": 1, "the rest": 16}, "states_at_the_fermi_level_per_eV_per_atom_of_its_element": {"Hf 5d": 0.59, "Zn 3d": 0.018, "C 2p": 0.09, "S 3p": 0.04}}, "ground_state": {"method": "r²SCAN", "program": "our DFT code", "energy_above_hull_meV_per_atom": 51, "magnetic_order": "none"}, "notes_on_the_results": {"notes": ["Part of Hf 5d lies far down, among the s bands, which pull its lower mark down to −9.1 eV, so that isn't given as a value.", "Within 1.5 eV of the Fermi level the density of states, per eV and atom and averaged over about 0.1 eV, is highest (0.73) at −0.95 eV. It stays above half of that from −1.23 to −0.68 eV. Within 1.5 eV of the Fermi level it is lowest (0.22) at +0.65 eV."]}, "run_times": {"this_property": ["Our DFT code, r²SCAN single point with density of states (8 atoms, 432 k-points, 2,645-point k-mesh for the density of states): 64 s on 4 vCPUs (AMD EPYC)."]}}